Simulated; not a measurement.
{"formula": "Ba3LuB9O18", "space_group": "P6_3/m", "property": "orbital make-up of the electronic states", "method": {"name": "r²SCAN, with Löwdin's projections of the states", "program": "our DFT code", "known_error": "In our tests on 61 crystals, our DFT code and VASP agreed within 0.05 eV on a centre and 1 point on a share nine times in ten, but another choice of orbitals often changes a share by 10 to 60% of itself, and typically moves a centre by 0.1 eV, or by 0.3 for an early metal's d and 0.7 for a metal's p."}, "notes": ["Our DFT code projects the states on free atoms' orbitals, made orthogonal by Löwdin's method, and our own script averages over energy, so counts and shares are approximate.", "A shell's centre is the mean energy of the middle 80% of its filled states, over all its element's atoms, and its marks are the means around their 10% and 90% points. Its count includes its share of the bonds, so a formally empty shell has one too.", "What a shell has below the lowest energy that is counted, as in the 2s bands of N, O and F, is left out, so its count can be short.", "Energies are from the valence-band top, and states are counted down to −12 eV, or −17 for Ba 5p. A shell may have gaps between its marks, so its centre is a mean and needn't be a level. Weight in a distant band can pull a mark far out, and the centre too.", "The shares of the highest filled and the lowest empty state are means over any states that are degenerate with them. Those within 0.3 eV can differ, since a flatter band nearby can outweigh that state.", "The empty d shell of Ba is projected on for the shares, and not for the counts.", "The d shells of Ba and Lu are wide enough to take in part of the neighbours' states, so their weight in the filled states can be too high.", "r²SCAN puts Lu's filled 4f levels too high, so their centre is too shallow, and their share of the highest filled states can be too high.", "These states are calculated without spin–orbit coupling, which would split Ba 5p and Lu 4f.", "The remaining notes are on the crystal's structure and ground state.", "The gap in r²SCAN is typically 20 to 30% too narrow, by our tests."], "caution": "Some of these results are doubtful; see the notes after them.", "structure": {"cell": {"a": 7.202, "c": 16.701}, "sites": [["Ba", "2a", 0, 0, 0.25], ["Ba", "4f", "1/3", "2/3", 0.1291], ["Lu", "2b", 0, 0, 0], ["B", "6h", 0.495, 0.1161, 0.25], ["B", "12i", 0.1661, 0.4481, 0.5812], ["O", "6h", 0.0823, 0.415, 0.25], ["O", "6h", 0.4576, 0.2901, 0.25], ["O", "12i", 0.0066, 0.2471, 0.5813], ["O", "12i", 0.1223, 0.6174, 0.5805]], "relaxed_in": "r²SCAN", "starting_structure": "a calculated one from the Materials Project"}, "values": {"filled_shells": {"Ba 5p": {"electrons_per_atom": 5.9, "centre_eV": -10.03, "lower_mark_eV": -10.2, "upper_mark_eV": -9.1}, "Lu 5d": {"electrons_per_atom": 1.1, "centre_eV": -2.76, "lower_mark_eV": -5.1, "upper_mark_eV": -0.9}, "Lu 4f": {"electrons_per_atom": 14.0, "centre_eV": -1.05, "lower_mark_eV": -1.5, "upper_mark_eV": -0.5}, "B 2p": {"electrons_per_atom": 1.1, "centre_eV": -4.85, "lower_mark_eV": -7.6, "upper_mark_eV": -1.9}, "O 2p": {"electrons_per_atom": 5.0, "centre_eV": -2.77, "lower_mark_eV": -7.1, "upper_mark_eV": -0.6}}, "shares_within_0.3_eV_of_the_valence_band_top_percent": {"O 2p": 82, "Lu 4f": 12, "Ba 5d": 2, "B 2p": 1, "the rest": 3}, "shares_within_0.3_eV_of_the_conduction_band_bottom_percent": {"Ba 5d": 6, "O 2p": 2, "B 2p": 2, "Lu 5d": 2, "the rest": 88}, "shares_of_the_highest_filled_state_percent": {"O 2p": 87, "Lu 4f": 7, "Ba 5d": 2, "the rest": 3}, "shares_of_the_lowest_empty_state_percent": {"Ba 5d": 3, "Lu 5d": 2, "B 2p": 1, "O 2p": 1, "the rest": 92}}, "ground_state": {"method": "r²SCAN", "program": "our DFT code", "energy_above_hull_meV_per_atom": 3, "magnetic_order": "none"}, "notes_on_the_results": {"notes": ["The highest energy at which Ba 5p holds most of the states is −9.87 eV, and the next band begins 1.95 eV above that.", "The rest of the states lies in shells that aren't named, such as most elements' outer s, or in no orbital, as between the atoms. At the conduction-band bottom it is so large that the named shells are a poor description. Most metals' empty p shells aren't projected on, so their neighbours' counts and shares take in part of that weight."]}, "run_times": {"this_property": ["Our DFT code, r²SCAN single point with density of states, 2 runs (62 atoms, 48 k-points, 324-point k-mesh for the density of states): 83 to 90 s each on 16 vCPUs (AMD EPYC).", "Of these, the runs added for the analysis of the shells (methods run: r²SCAN) used 22 vCPU-minutes.", "Of these, the runs added for the analysis of the band edges (methods run: r²SCAN) used 24 vCPU-minutes.", "A calculation may also rest on runs that weren't added for it."]}}